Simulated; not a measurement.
{"series": "β-Hydride elimination from NHMe in Si(NHMe)Z3, in the gas", "what_changes": "the ligand Z, which stays", "about": "These values are gathered from the members' own records, and the series may have further members that aren't given here. A pair of members is compared in the methods that have both. The methods disagree on it if two put it in opposite orders, each by more than any stated margin, and it's otherwise too close to tell if one is within that margin. Signs are counted likewise. A percentage is null where the mean size is within the margin. Agreement between methods doesn't show that they're right.", "quantities": [{"quantity": "the reaction's enthalpy at 298 K, in kJ/mol", "methods_and_checks": ["Single points, in Gaussian bases, on PBE0-D3(BJ) structures, with shared vibrational and spin–orbit terms. CCSD(T) is in a triple-zeta basis, with MP2's correction to quadruple zeta. A member may never have been made. The check that follows covers only the members that are marked as within it. On 16 measured enthalpies of reductive elimination (of H2, CH4, SiH4 or a halogen, mostly from groups 13 and 14), ωB97M-V is off by a mean of 11 kJ/mol (3.7%), and passes the marks that were set beforehand."], "members": [{"member": "SiH3(NHMe) (Z = H)", "ωB97M-V": 149.8, "PBE0-D3(BJ)": 160.0, "r²SCAN-D4": 153.4, "ωB97M(2)": 148.7, "CCSD(T)": 143.7}, {"member": "SiMe3(NHMe) (Z = Me)", "ωB97M-V": 164.3, "PBE0-D3(BJ)": 173.2, "r²SCAN-D4": 167.7, "ωB97M(2)": 162.7, "CCSD(T)": 158.5}, {"member": "SiF3(NHMe) (Z = F)", "ωB97M-V": 184.3, "PBE0-D3(BJ)": 194.7, "r²SCAN-D4": 190.0, "ωB97M(2)": 181.4, "CCSD(T)": 177.4}, {"member": "SiCl3(NHMe) (Z = Cl)", "ωB97M-V": 183.9, "PBE0-D3(BJ)": 193.4, "r²SCAN-D4": 187.9, "ωB97M(2)": 182.9, "CCSD(T)": 177.1}, {"member": "Si(NHMe)4 (Z = NHMe, methylamido)", "ωB97M-V": 180.3, "PBE0-D3(BJ)": 188.7, "r²SCAN-D4": 184.3, "ωB97M(2)": 178.4, "CCSD(T)": 174.7}, {"member": "Si(NHMe)(NMe2)3 (Z = NMe2, dimethylamido)", "ωB97M-V": 178.3, "PBE0-D3(BJ)": 186.2, "r²SCAN-D4": 181.2, "ωB97M(2)": 175.2, "CCSD(T)": 171.4}, {"member": "Si(NHMe)(OMe)3 (Z = OMe, methoxo)", "ωB97M-V": 182.3, "PBE0-D3(BJ)": 191.6, "r²SCAN-D4": 186.8, "ωB97M(2)": 179.9, "CCSD(T)": 176.2}], "agreement": {"margin": 4.0, "all methods": {"on_each_member's_sign": {"agree": 7, "disagree": 0}, "on_each_pair's_order": {"agree": 13, "disagree": 0, "too_close_to_tell": 8}}, "PBE0-D3(BJ) against ωB97M-V": {"on_each_member's_sign": {"agree": 7, "disagree": 0}, "on_each_pair's_order": {"agree": 13, "disagree": 0, "too_close_to_tell": 8}, "mean_difference": 9.23, "mean_absolute_difference_as_percent_of_the_mean_size": 5.3, "mean_absolute_difference_in_changes_between_members_as_percent_of_their_mean_size": 8.0}, "r²SCAN-D4 against ωB97M-V": {"on_each_member's_sign": {"agree": 7, "disagree": 0}, "on_each_pair's_order": {"agree": 13, "disagree": 0, "too_close_to_tell": 8}, "mean_difference": 4.01, "mean_absolute_difference_as_percent_of_the_mean_size": 2.3, "mean_absolute_difference_in_changes_between_members_as_percent_of_their_mean_size": 7.5}, "ωB97M(2) against ωB97M-V": {"on_each_member's_sign": {"agree": 7, "disagree": 0}, "on_each_pair's_order": {"agree": 13, "disagree": 0, "too_close_to_tell": 8}, "mean_difference": -2.0, "mean_absolute_difference_as_percent_of_the_mean_size": 1.1, "mean_absolute_difference_in_changes_between_members_as_percent_of_their_mean_size": 7.3}, "CCSD(T) against ωB97M-V": {"on_each_member's_sign": {"agree": 7, "disagree": 0}, "on_each_pair's_order": {"agree": 13, "disagree": 0, "too_close_to_tell": 8}, "mean_difference": -6.31, "mean_absolute_difference_as_percent_of_the_mean_size": 3.6, "mean_absolute_difference_in_changes_between_members_as_percent_of_their_mean_size": 4.6}}}, {"quantity": "the saddle point's enthalpy over the separate reactants at 298 K, in kJ/mol", "methods_and_checks": ["Single points, in Gaussian bases, on PBE0-D3(BJ) structures, with shared vibrational and spin–orbit terms. CCSD(T) is in a triple-zeta basis, with MP2's correction to quadruple zeta. A member may never have been made. The check that follows covers only the members that are marked as within it. A check on 9 measured activation energies (of β-hydride elimination from alkyls of B, Al and Ga, and of the decay of SiH4, Si2H6 and GeH4) missed its marks, as only 5 gave a saddle in PBE0. With ωB97M-V added for such saddles, 9 of the same cases give one, and ωB97M-V is off by a mean of 10 kJ/mol (6.3%), and most on Si2H6, whose saddle lies under its products. Its changes between like molecules are 83% off, and too few are clear for a verdict."], "members": [{"member": "SiH3(NHMe) (Z = H)", "ωB97M-V": 337.7, "PBE0-D3(BJ)": 326.8, "r²SCAN-D4": 317.2, "ωB97M(2)": 344.6, "CCSD(T)": 342.0}, {"member": "SiMe3(NHMe) (Z = Me)", "ωB97M-V": 336.8, "PBE0-D3(BJ)": 328.0, "r²SCAN-D4": 320.6, "ωB97M(2)": 341.4, "CCSD(T)": 340.7}, {"member": "SiF3(NHMe) (Z = F)", "ωB97M-V": 338.5, "PBE0-D3(BJ)": 334.2, "r²SCAN-D4": 325.5, "ωB97M(2)": 344.7, "CCSD(T)": 348.7}, {"member": "SiCl3(NHMe) (Z = Cl)", "ωB97M-V": 334.4, "PBE0-D3(BJ)": 325.6, "r²SCAN-D4": 318.3, "ωB97M(2)": 339.6, "CCSD(T)": 339.0}, {"member": "Si(NHMe)4 (Z = NHMe, methylamido)", "ωB97M-V": 330.1, "PBE0-D3(BJ)": 322.3, "r²SCAN-D4": 313.6, "ωB97M(2)": 331.9, "CCSD(T)": 331.6}, {"member": "Si(NHMe)(NMe2)3 (Z = NMe2, dimethylamido)", "ωB97M-V": 330.7, "PBE0-D3(BJ)": 320.7, "r²SCAN-D4": 311.9, "ωB97M(2)": 332.0, "CCSD(T)": 331.7}, {"member": "Si(NHMe)(OMe)3 (Z = OMe, methoxo)", "ωB97M-V": 327.8, "PBE0-D3(BJ)": 320.6, "r²SCAN-D4": 309.4, "ωB97M(2)": 331.0, "CCSD(T)": 331.7}], "agreement": {"margin": 4.0, "all methods": {"on_each_member's_sign": {"agree": 7, "disagree": 0}, "on_each_pair's_order": {"agree": 10, "disagree": 0, "too_close_to_tell": 11}}, "PBE0-D3(BJ) against ωB97M-V": {"on_each_member's_sign": {"agree": 7, "disagree": 0}, "on_each_pair's_order": {"agree": 11, "disagree": 0, "too_close_to_tell": 10}, "mean_difference": -8.26, "mean_absolute_difference_as_percent_of_the_mean_size": 2.5, "mean_absolute_difference_in_changes_between_members_as_percent_of_their_mean_size": 49.4}, "r²SCAN-D4 against ωB97M-V": {"on_each_member's_sign": {"agree": 7, "disagree": 0}, "on_each_pair's_order": {"agree": 11, "disagree": 0, "too_close_to_tell": 10}, "mean_difference": -17.1, "mean_absolute_difference_as_percent_of_the_mean_size": 5.1, "mean_absolute_difference_in_changes_between_members_as_percent_of_their_mean_size": 56.4}, "ωB97M(2) against ωB97M-V": {"on_each_member's_sign": {"agree": 7, "disagree": 0}, "on_each_pair's_order": {"agree": 12, "disagree": 0, "too_close_to_tell": 9}, "mean_difference": 4.17, "mean_absolute_difference_as_percent_of_the_mean_size": 1.2, "mean_absolute_difference_in_changes_between_members_as_percent_of_their_mean_size": 51.7}, "CCSD(T) against ωB97M-V": {"on_each_member's_sign": {"agree": 7, "disagree": 0}, "on_each_pair's_order": {"agree": 12, "disagree": 0, "too_close_to_tell": 9}, "mean_difference": 4.2, "mean_absolute_difference_as_percent_of_the_mean_size": 1.3, "mean_absolute_difference_in_changes_between_members_as_percent_of_their_mean_size": 64.0}}}]}